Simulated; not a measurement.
{"formula": "BaCm2Si2S8", "space_group": "Cc", "property": "relaxed structure and formation energy", "method": {"name": "r²SCAN", "program": "dft", "known_error": "On compounds of Pa to Cm in our tests, with or without rVV10, it missed over 50 measured formation enthalpies by 0.07 to 0.08 eV per atom and 147 volumes by 2.2% on average."}, "notes": ["DFT took every step of the relaxation. No distortion of lower symmetry was looked for, except any that an order of spins or orbitals brings, so the crystal may be unstable against one.", "The values with spin–orbit coupling rest on a further run, with no atom moved and the spins started along c. All the others leave it out. With Pa to Cm we haven't tested the coupling's effect on the formation energy against measurement, and it can differ much between functionals and between programs.", "The hull is built from a list of measured and predicted phases of these elements, in the same method. Most of those were relaxed by a learned potential and then loosely by DFT, which in a few left the potential's cell as it was.", "In our tests the cohesive energies of Th to Cm missed by up to 1 eV per atom.", "The density takes Cm's mass number as 247.", "A label such as Cm1 counts that element's sites, in the structure's order.", "Our list of phases has no other structure of this formula, so none was compared.", "Nearly all the compounds of Cm from which the hull is built are copies of like elements' compounds, so a missing competing phase is likelier than usual.", "Curium has no stable isotope, so this crystal is radioactive.", "The gap in r²SCAN is typically 20 to 30% too narrow, by our tests.", "With spin–orbit coupling a gap in r²SCAN is usually too narrow, so it needn't be nearer the real one than the gap without.", "r²SCAN can choose the wrong magnetic order, or give one to a crystal that really has none."], "caution": "Some of these results are doubtful; see the notes after them.", "values": {"formation_energy_eV_per_atom": -1.673, "energy_above_hull_meV_per_atom": 0, "cohesive_energy_eV_per_atom": 4.95, "band_gap_eV": 2.68, "gap_is_direct": false, "least_direct_gap_eV": 2.8, "density_g_per_cm3": 4.9, "volume_Å3_per_atom": 24.61, "magnetic_order": "ferromagnetic", "kind_of_order_is_decided_in_this_method": false, "net_moment_μB_per_formula_unit": 14.0, "formation_energy_with_spin_orbit_eV_per_atom": -1.66, "band_gap_with_spin_orbit_eV": 2.43, "dimensions_of_bonding": 3, "is_polar": true, "nearest_neighbours_Å": {"Si–S": 2.1, "Cm–S": 2.76, "Ba–S": 3.06}, "neighbours": {"Ba": "9 S at 3.06 to 4.02 Å and 3 Si (1 at 3.76, 1 at 3.78 and 1 at 3.87 Å) [1 more S at 4.26 Å]", "Cm1": "8 S at 2.83 to 3.09 Å", "Cm2": "8 S at 2.76 to 3.48 Å", "Si1 and Si2": "4 S at 2.10 to 2.15 Å [SiS₄ tetrahedron, angles 103 to 119°]", "S1, S2 and S7": "1 Si at 2.14 to 2.15 Å, 2 Cm at 2.86 to 3.09 Å and 1 Ba at 3.20 to 3.24 Å", "S3 and S8": "1 Si at 2.11 to 2.12 Å, 2 Cm at 2.76 to 2.95 Å and 1 Ba at 3.61 to 3.82 Å", "S4": "1 Si at 2.14 Å, 3 Cm (1 at 2.93, 1 at 2.96 and 1 at 3.28 Å) and 1 Ba at 4.02 Å", "S5": "1 Si at 2.10 Å, 2 Cm at 2.88 and 3.48 Å and 1 Ba at 3.07 Å", "S6": "1 Si at 2.11 Å, 1 Cm at 2.93 Å and 2 Ba at 3.06 and 3.17 Å"}, "shortest_distances_of_other_pairs_Å": {"Cm–Si": 3.56}, "lowest_mixture_of_other_formulas": [{"formula": "Cm4Si3S12", "space_group": "P2_1/c", "share_of_atoms": 0.731, "formation_energy_eV_per_atom": -1.582, "structure_is_by_analogy": true}, {"formula": "Ba2SiS4", "space_group": "P2_1/m", "share_of_atoms": 0.269, "formation_energy_eV_per_atom": -1.898, "structure_is_by_analogy": true}], "energy_above_that_mixture_meV_per_atom": -6}, "structure": {"cell": {"a": 15.428, "b": 9.284, "c": 10.29, "beta": 119.75}, "sites": [["Ba", "4a", 0, 0.0678, 0], ["Cm", "4a", 0.17, 0.4022, 0.5048], ["Cm", "4a", 0.3241, 0.0647, 0.0127], ["Si", "4a", 0.2409, 0.2665, 0.235], ["Si", "4a", 0.4068, 0.2254, 0.7732], ["S", "4a", 0.1689, 0.2648, 0.9959], ["S", "4a", 0.1736, 0.1426, 0.3385], ["S", "4a", 0.2328, 0.481, 0.2985], ["S", "4a", 0.2591, 0.1496, 0.7035], ["S", "4a", 0.3818, 0.1744, 0.3063], ["S", "4a", 0.3876, 0.4305, 0.6752], ["S", "4a", 0.4892, 0.2206, 0.0123], ["S", "4a", 0.4895, 0.0952, 0.7054]], "relaxed_in": "r²SCAN", "before_relaxation": {"source": "a guess, made by putting other elements into another crystal's structure, with its cell estimated from like compounds, by learned potentials and a fit to DFT's volumes", "space_group": "Cc", "cell": {"a": 15.572, "b": 9.163, "c": 10.243, "beta": 119.44}, "sites": [["Ba", "4a", 0, 0.0737, 0], ["Cm", "4a", 0.1719, 0.4019, 0.5039], ["Cm", "4a", 0.3271, 0.0601, 0.0109], ["Si", "4a", 0.2412, 0.2653, 0.2328], ["Si", "4a", 0.4095, 0.2281, 0.7719], ["S", "4a", 0.1722, 0.2636, 0.9945], ["S", "4a", 0.1741, 0.1395, 0.3361], ["S", "4a", 0.2328, 0.482, 0.2973], ["S", "4a", 0.2638, 0.1495, 0.7006], ["S", "4a", 0.38, 0.1698, 0.3053], ["S", "4a", 0.388, 0.4364, 0.6748], ["S", "4a", 0.4903, 0.2207, 0.0104], ["S", "4a", 0.492, 0.0974, 0.7032]]}}, "notes_on_the_results": {"notes": ["The lowest orders that were compared lie within 1 meV per magnetic atom of each other, so in this method the crystal would order only below about 10 K, if at all, unless other pairs of spins couple more strongly.", "Through its 9 S, Ba shares edges with 7 Cm and 4 Si, and corners with 2 Ba, 3 Cm and 1 Si. Through its 8 S, Cm1 shares edges with 4 Ba, 1 Cm and 4 Si, and corners with 1 Ba and 6 Cm. Through its 8 S, Cm2 shares edges with 3 Ba, 3 Cm and 4 Si, and corners with 2 Ba and 4 Cm. Through its 4 S, Si1 shares edges with 2 Ba and 4 Cm. Through its 4 S, Si2 shares edges with 2 Ba and 4 Cm, and a corner with 1 Ba.", "The formation energy is relative to bcc Ba, antiferromagnetic distorted double hcp Cm, diamond Si and orthorhombic S₈.", "The relaxed crystal is itself among the listed phases, one built by analogy with a form of BaLa₂Si₂S₈.", "The magnetic order is undecided, since the lowest states are too close to rank with confidence.", "The band gap runs from the top of the valence bands at the zone-boundary point k = (0.5, 0.5, 0) in the majority spin to the bottom of the conduction bands at Γ in the other. The least direct gap within one spin lies at the zone-boundary point k = (0.5, 0.5, 0). Here k is in the reciprocal axes of the conventional cell."]}, "run_times": {"relaxation_and_ground_state": ["r²SCAN single point, 19 runs (spin-polarised): from 22 s (26 atoms, 16 k-points, light settings) to 26 min (104 atoms, 16 k-points) on 16 vCPUs, summing to 59 min.", "r²SCAN relaxation (26 atoms, 16 k-points, spin-polarised, 8 steps): 4.5 min on 16 vCPUs (Intel Xeon).", "r²SCAN single point with band energies, 4 runs (26 atoms, spin-polarised): from 3.1 min (16 k-points, bands at 18 k-points) to 6.1 min (4×4×4 k-mesh, bands at 54 k-points) on 16 vCPUs (Intel Xeon), summing to 19 min.", "r²SCAN+SOC single point with band energies, 2 runs (26 atoms, 16 k-points): 10 min (bands at 18 k-points) and 96 min (with a search for the band edges over many further k-points) on 16 vCPUs (Intel Xeon).", "Together these used 50 vCPU-hours."]}}